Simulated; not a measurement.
{"formula": "MgZn2BeO4", "space_group": "I-42m", "property": "electric field gradients and quadrupole couplings", "method": {"name": "r²SCAN", "program": "dft", "known_error": "In our tests on 74 crystals, 83 quadrupole couplings of various elements lay typically 10% from the measured ones, and within 25% four times in five, though small ones can be far off."}, "notes": ["The gradients are for atoms at rest. Vzz is the tensor's principal value of largest size. A coupling is the size of eQVzz/h, for the isotope's tabulated quadrupole moment Q (Stone, IAEA, INDC(NDS)-0833, 2021).", "The remaining notes are on the crystal's structure and ground state.", "The gap in r²SCAN is typically 20 to 30% too narrow, by our tests."], "structure": {"cell": {"a": 4.387, "c": 8.591}, "sites": [["Mg", "2a", 0, 0, 0], ["Zn", "4d", 0, 0.5, 0.25], ["Be", "2b", 0, 0, 0.5], ["O", "8i", 0.2212, 0.2212, 0.3888]], "relaxed_in": "r²SCAN", "starting_structure": "a calculated one from the Alexandria database"}, "values": {"sites": {"Mg": {"Vzz_1e21_V_per_m2": 2.0, "asymmetry": 0.0, "isotope": "25Mg", "quadrupole_coupling_size_MHz": 9.63, "highest_NQR_line_MHz": 2.89}, "Zn": {"Vzz_1e21_V_per_m2": -1.85, "asymmetry": 0.0, "Vzz_axis": "along c", "isotope": "67Zn", "quadrupole_coupling_size_MHz": 5.45, "highest_NQR_line_MHz": 1.63}, "Be": {"Vzz_1e21_V_per_m2": -0.006, "asymmetry": 0.0, "isotope": "9Be", "quadrupole_coupling_size_MHz": 0.0073, "highest_NQR_line_MHz": 0.0037}, "O": {"Vzz_1e21_V_per_m2": -3.1, "asymmetry": 0.16, "isotope": "17O", "quadrupole_coupling_size_MHz": 1.92, "highest_NQR_line_MHz": 0.572}}}, "ground_state": {"method": "r²SCAN", "program": "dft", "energy_above_hull_meV_per_atom": 76, "magnetic_order": "none"}, "run_times": {"this_property": ["r²SCAN single point with electric field gradients (8 atoms, 432 k-points): 6 s on 4 vCPUs (AMD EPYC)."]}}